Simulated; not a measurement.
{"formula": "Ba4P2O", "space_group": "Cmce", "property": "phonon spectrum", "method": {"name": "harmonic phonons by finite displacements in r²SCAN+rVV10", "program": "Our DFT code for the forces and phonopy 4.13 for the interpolation, with our own scripts for the force constants and sums", "known_error": "In our tests of r²SCAN, 11 of 136 crystals with a measured structure had an imaginary mode, and in 7 crystals whose lowest mode was at 20i to 73i cm⁻¹, VASP's lay within 9 cm⁻¹ of it."}, "notes": ["The force constants are from frozen waves at 6 distinct wavevectors, on a superlattice that is at least 14 Å across.", "The LO–TO splitting is from Born charges and ε∞ found by perturbation theory in our DFT code with r²SCAN.", "The zone's boundary is listed only where a wave doubles the cell.", "The dispersion's lines are in the reciprocal axes of the conventional cell, and run from Γ up to the wave that doubles the primitive cell. A point with * is interpolated, which is least sure for the lowest branches, and can make a real mode imaginary. At ζ = 0 the longitudinal modes have their shift for that direction.", "A negative frequency is an imaginary one.", "Wavevectors q are in the reciprocal axes of the conventional cell. After ≡ comes the shortest equivalent one.", "The remaining notes are on the crystal's structure and ground state.", "The gap in r²SCAN+rVV10 is typically 20 to 30% too narrow, by our tests."], "caution": "Some of these results are doubtful; see the notes after them.", "values": {"has_imaginary_modes": true, "most_imaginary_frequency_cm-1": -16, "most_imaginary_at": "q = (1, 0, 0) ≡ (0, 1, 0)", "highest_frequency_cm-1": 397, "optical_frequencies_at_gamma_cm-1": [-11, 22, 35, 38, 45, 50, 50, 58, 60, 67, 72, 82, 83, 85, 89, 92, 100, 104, 106, 111, 119, 122, 126, 127, 139, 145, 150, 160, 162, 180, 190, 201, 202, 210, 235, 249, 251, 376, 397], "frequencies_at_zone_boundary_cm-1": {"q = (1, 0, 0) ≡ (0, 1, 0)": [-16, 12, 28, 31, 33, 49, 50, 52, 60, 60, 69, 71, 72, 73, 78, 79, 82, 85, 89, 101, 105, 107, 114, 117, 117, 120, 121, 124, 155, 160, 169, 171, 174, 177, 202, 208, 249, 251, 252, 257, 376, 397], "q = (1, 0, 1/2) ≡ (0, 1, 1/2)": [13, 13, 20, 20, 35, 35, 54, 54, 61, 61, 71, 71, 72, 72, 79, 79, 88, 88, 96, 96, 102, 102, 120, 120, 123, 123, 139, 139, 144, 144, 170, 170, 182, 182, 222, 222, 229, 229, 320, 320, 356, 356], "q = (0, 0, 1/2)": [26, 26, 31, 31, 38, 38, 41, 41, 44, 44, 66, 66, 73, 73, 79, 79, 87, 87, 94, 94, 96, 96, 120, 120, 131, 131, 132, 132, 147, 147, 180, 180, 201, 201, 212, 212, 221, 221, 320, 320, 360, 360], "q = (1/2, 1/2, 0)": [32, 32, 34, 34, 43, 43, 50, 50, 61, 61, 65, 65, 69, 69, 84, 84, 88, 88, 100, 100, 109, 109, 111, 111, 141, 141, 147, 147, 162, 162, 164, 164, 182, 182, 206, 206, 225, 225, 331, 331, 345, 345], "q = (1/2, 1/2, 1/2)": [32, 32, 40, 40, 43, 43, 49, 49, 55, 55, 65, 65, 66, 66, 69, 69, 92, 92, 102, 102, 103, 103, 115, 115, 131, 131, 146, 146, 146, 146, 184, 184, 190, 190, 222, 222, 223, 223, 265, 265, 386, 386]}, "dispersion_cm-1": {"(ζ, 0, 0)": {"ζ = 0": [-11, 0, 0, 0, 35, 37, 38, 45, 50, 50, 58, 61, 67, 72, 82, 83, 85, 89, 92, 104, 106, 108, 119, 122, 126, 127, 139, 145, 150, 160, 162, 179, 180, 190, 201, 202, 210, 235, 251, 305, 376, 397], "ζ = 1/2*": [29, 32, 35, 36, 43, 46, 49, 54, 54, 55, 61, 72, 73, 73, 84, 86, 87, 88, 92, 102, 108, 109, 111, 113, 141, 144, 146, 148, 151, 160, 166, 175, 175, 184, 201, 214, 219, 227, 331, 331, 343, 348], "ζ = 1": [-16, 12, 28, 31, 33, 49, 50, 52, 60, 60, 69, 71, 72, 73, 78, 79, 82, 85, 89, 101, 105, 107, 114, 117, 117, 120, 121, 124, 155, 160, 169, 171, 174, 177, 202, 208, 249, 251, 252, 257, 376, 397]}, "(0, ζ, 0)": {"ζ = 0": [-11, 0, 0, 0, 22, 38, 45, 50, 50, 58, 61, 67, 72, 82, 83, 85, 85, 89, 93, 100, 104, 106, 111, 119, 126, 127, 139, 145, 147, 150, 160, 162, 180, 200, 202, 210, 235, 249, 251, 262, 376, 397], "ζ = 1/2*": [-14, 19, 21, 24, 27, 39, 49, 54, 55, 58, 61, 66, 72, 75, 82, 83, 85, 86, 96, 102, 102, 106, 112, 118, 124, 124, 130, 133, 151, 152, 166, 167, 176, 188, 200, 211, 244, 249, 251, 261, 376, 397], "ζ = 1": [-16, 12, 28, 31, 33, 49, 50, 52, 60, 60, 69, 71, 72, 73, 78, 79, 82, 85, 89, 101, 105, 107, 114, 117, 117, 120, 121, 124, 155, 160, 169, 171, 174, 177, 202, 208, 249, 251, 252, 257, 376, 397]}, "(0, 0, ζ)": {"ζ = 0": [-11, 0, 0, 0, 22, 35, 38, 45, 50, 50, 58, 63, 67, 73, 82, 83, 85, 89, 92, 100, 104, 106, 111, 119, 122, 126, 127, 139, 145, 160, 162, 180, 190, 194, 201, 202, 219, 235, 249, 311, 376, 397], "ζ = 1/4*": [19, 22, 24, 27, 31, 33, 39, 42, 44, 51, 63, 65, 66, 68, 81, 84, 85, 86, 88, 100, 100, 112, 118, 119, 121, 124, 128, 137, 141, 165, 171, 178, 197, 198, 201, 209, 218, 230, 271, 327, 361, 387], "ζ = 1/2": [26, 26, 31, 31, 38, 38, 41, 41, 44, 44, 66, 66, 73, 73, 79, 79, 87, 87, 94, 94, 96, 96, 120, 120, 131, 131, 132, 132, 147, 147, 180, 180, 201, 201, 212, 212, 221, 221, 320, 320, 360, 360]}}, "density_of_states": {"bin_width_cm-1": 20, "percent_of_modes": [2, 9, 13, 13, 10, 10, 7, 7, 5, 5, 5, 4, 1, 1, 1, 1, 1, 1, 2, 2], "percent_imaginary": 0.2}, "mean_frequency_cm-1": null, "zero_point_energy_meV_per_atom": null, "vibrational_entropy_J_per_K_mol_atoms": null, "isochoric_heat_capacity_J_per_K_mol_atoms": null}, "structure": {"cell": {"a": 7.13, "b": 16.552, "c": 7.447}, "sites": [["Ba", "8e", 0.25, 0.0178, 0.25], ["Ba", "8f", 0, 0.1763, 0.9414], ["P", "8f", 0, 0.1351, 0.5214], ["O", "4a", 0, 0, 0]], "relaxed_in": "r²SCAN+rVV10", "starting_structure": "a calculated one from the Materials Project"}, "ground_state": {"method": "r²SCAN+rVV10", "program": "our DFT code", "energy_above_hull_meV_per_atom": 0, "magnetic_order": "none"}, "notes_on_the_results": {"notes": ["There are imaginary modes at 2 of the 6 wavevectors that were calculated. The lowest calculated mode is 16i cm⁻¹ at the zone-boundary point q = (1, 0, 0) ≡ (0, 1, 0). It has 96% of its kinetic energy on Ba. Ba moves furthest. So the crystal would probably distort at 0 K, unless zero-point motion prevents it. Heat can make such a structure stable, which harmonic phonons can't show.", "The optical frequencies at Γ are without the shift of the longitudinal modes, which takes none above the highest.", "The sums over the modes don't count as values, since they need every mode to be real. With every imaginary mode, which is 0.2% of all, taken as a real one of the same size, the sums over the zone give a mean frequency of 129 cm⁻¹, a zero-point energy of 24.0 meV per atom, and at 298 K an entropy of 43.4 and a heat capacity of 23.9 J/(K·mol of atoms)."]}, "run_times": {"this_property": ["Our DFT code, r²SCAN+rVV10 single point (14 atoms, 96 k-points): 30 s on 4 vCPUs (AMD EPYC).", "Our DFT code, r²SCAN+rVV10 single point, 61 runs: from 16 s (14 atoms, 96 k-points) to 53 s (28 atoms, 48 k-points) on 16 vCPUs (AMD EPYC), summing to 32 min.", "Our DFT code, r²SCAN DFPT permittivity and Born charges with their ground state (14 atoms, 75 k-points, 6×6×6 k-mesh for the density and further k-points of its own for the field's response): 89 s on 16 vCPUs (AMD EPYC).", "phonopy, phonon spectrum and thermal properties from given force constants (14 atoms): 3 s on 4 vCPUs (AMD EPYC).", "phonopy, phonon density of states from given force constants (14 atoms): 3 s on 4 vCPUs (AMD EPYC).", "phonopy, phonon dispersion from given force constants (14 atoms): 2 s on 4 vCPUs (AMD EPYC).", "Together these used 9.1 vCPU-hours."]}}